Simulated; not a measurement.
{"formula": "W2MoTe4Se2", "space_group": "P3m1", "property": "effective masses", "method": {"name": "r²SCAN+rVV10 without spin–orbit coupling or phonons, as the bare bands' conductivity masses, averaged over each edge's carriers at 300 K", "program": "The DFT code and BoltzTraP2 26.3.1", "known_error": "In our tests on two lead chalcogenides, of whose gaps spin–orbit coupling takes much, masses without it were about four times the measured ones or more."}, "notes": ["A carrier's mass is the harmonic mean over directions.", "The distance to the next band is the least at one k-point, among the states within 0.1 eV of the edge.", "Values are capped at 50 mₑ. A heavier mass is only rough, and the interpolation's noise can make it far too light.", "The remaining notes are on the crystal's structure and ground state.", "With spin–orbit coupling a gap in r²SCAN+rVV10 is usually too narrow, so it needn't be nearer the real one than the gap without."], "caution": "Some of these results are doubtful; see the notes after them.", "values": {"electron_mass_mₑ": 0.68, "electron_masses_by_direction_mₑ": {"in the ab plane": 0.45, "along c": "over 50"}, "electron_density_of_states_mass_mₑ": 1.4, "effective_density_of_conduction_states_at_300_K_per_cm3": 4.4e+19, "conduction_bottom_at": "H", "distance_to_the_next_conduction_band_eV": 1.14, "hole_mass_mₑ": 0.77, "hole_masses_by_direction_mₑ": {"in the ab plane": 0.52, "along c": "over 50"}, "hole_density_of_states_mass_mₑ": 1.4, "effective_density_of_valence_states_at_300_K_per_cm3": 4.2e+19, "valence_top_at": "H", "distance_to_the_next_valence_band_eV": 0.13}, "structure": {"cell": {"a": 3.457, "c": 21.425}, "sites": [["W", "1a", 0, 0, 0], ["W", "1b", "1/3", "2/3", 0.3355], ["Mo", "1a", 0, 0, 0.6521], ["Te", "1a", 0, 0, 0.2499], ["Te", "1a", 0, 0, 0.421], ["Te", "1b", "1/3", "2/3", 0.0855], ["Te", "1b", "1/3", "2/3", 0.9145], ["Se", "1b", "1/3", "2/3", 0.5769], ["Se", "1b", "1/3", "2/3", 0.7272]], "relaxed_in": "r²SCAN+rVV10", "starting_structure": "a calculated one from the Alexandria database"}, "ground_state": {"method": "r²SCAN+rVV10", "program": "dft", "energy_above_hull_meV_per_atom": 75, "magnetic_order": "none"}, "notes_on_the_results": {"notes": ["Spin–orbit coupling, which is left out, takes much of HSE06's gap, so the real masses may be far from these, and even several times lighter.", "Electrons, whose edge lies at H: 0.45 mₑ in the ab plane and over 100000 along c, with a harmonic mean of 0.68. Their density-of-states mass, with all bands and valleys, is 1.45 mₑ. At the edge's own wavevector, the next band lies 1.21 eV higher. Among the states within 0.1 eV of the edge, that vertical distance falls to about 1.14 eV.", "Holes, whose edge lies at H: 0.52 mₑ in the ab plane and 75 along c, with a harmonic mean of 0.77. Their density-of-states mass, with all bands and valleys, is 1.42 mₑ. At the edge's own wavevector, the next band lies 0.15 eV lower. Among the states within 0.1 eV of the edge, that vertical distance falls to about 0.13 eV.", "Spin–orbit coupling may invert these bands, which would make these masses false.", "The remaining notes are on the crystal's structure and ground state.", "Another structure of this formula, one from the Materials Project in space group P3m1 too but with its atoms arranged differently, lies 23 meV per atom below the crystal.", "In r²SCAN+rVV10, a gap as narrow as this crystal's is often half the real one, or less.", "Spin–orbit coupling takes the ground state's density of states at the Fermi level from 0.00 to 0.02 per eV per atom."]}, "run_times": {"this_property": ["r²SCAN+rVV10 single point with band energies, 2 runs (9 atoms, 144 k-points): 23 s (bands at 1 k-point) and 43 s (bands at 38 k-points) on 4 vCPUs (Intel Xeon).", "r²SCAN+rVV10 single point with band energies, 4 runs (9 atoms, 144 k-points): from 6 s (bands at 63 k-points) to 61 s (bands at 320 k-points) on 16 vCPUs, summing to 2.0 min.", "BoltzTraP2, band interpolation and Boltzmann transport (9 atoms, 3 bands, 143 irreducible k-points): 2 s on 4 vCPUs (AMD EPYC).", "Together these used 37 vCPU-minutes."]}}